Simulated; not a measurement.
{"formula": "PrGaO3", "space_group": "Pnma", "property": "dielectric response", "method": {"name": "r²SCAN perturbation theory, at 0 K", "program": "our DFT code", "known_error": "In our tests against measurements, in r²SCAN, electronic permittivities of main-group and closed-shell compounds were typically 4% too high (65 crystals), and static ones from 20 to 40 were 16% off (20, mostly measured at room temperature); in oxides with 4f in the core, three electronic ones were within 7% and four static ones under 30 were 1 to 22% off."}, "notes": ["The indices and the reflectance, at normal incidence, hold well below the gap and above the vibrations, and the polarisability is by Clausius and Mossotti's relation. A single permittivity is a mean over directions, and the single index and the reflectance follow from the mean electronic permittivity. The principal indices are listed lowest first, and the birefringence is their spread.", "Tensors have x along a and y in the plane of a and b, and a Born tensor is that of the atom at its site's listed position, with a row for each direction of the field. An element's sites are numbered in the structure's order.", "The listed frequencies are harmonic, at Γ and transverse, with each degenerate set given once. Stability away from Γ wasn't calculated.", "The remaining notes are on the crystal's structure and ground state.", "Pr is calculated as trivalent, with its 4f electrons held in the core, so their moment and levels are left out. Its PAW file is pslibrary's, regenerated with an added f projector that was set by agreement with VASP.", "Pr's filled 4f level can really lie above the anions' bands, and narrow the gap greatly.", "The gap in r²SCAN is usually too narrow, unless a real 4f level lies inside it."], "caution": "The crystal's structure or ground state is in some doubt; see the notes after the results.", "structure": {"cell": {"a": 5.505, "b": 7.757, "c": 5.477}, "sites": [["Pr", "4c", 0.0358, 0.25, 0.4913], ["Ga", "4a", 0, 0, 0], ["O", "4c", 0.4863, 0.25, 0.5746], ["O", "8d", 0.2178, 0.5403, 0.7187]], "relaxed_in": "r²SCAN", "starting_structure": "a calculated one from the Materials Project"}, "values": {"static_permittivity": 21.2, "electronic_permittivity": 4.52, "ionic_permittivity": 16.7, "refractive_index": 2.13, "principal_refractive_indices": [2.107, 2.123, 2.148], "birefringence": 0.041, "reflectance_below_the_gap": 0.13, "electronic_polarisability_Å3_per_formula_unit": 7.54, "static_permittivity_tensor": [[22.4, 0, 0], [0, 20.3, 0], [0, 0, 20.9]], "electronic_permittivity_tensor": [[4.51, 0, 0], [0, 4.44, 0], [0, 0, 4.61]], "born_charges_e": [{"site": "Pr", "mean": 4.11, "tensor": [[4.1, 0, 0.05], [0, 3.93, 0], [0.22, 0, 4.31]]}, {"site": "Ga", "mean": 3.34, "tensor": [[3.31, -0.09, 0.11], [-0.01, 3.36, 0.14], [0.05, 0.01, 3.35]]}, {"site": "O1", "mean": -2.48, "tensor": [[-2.23, 0, -0.17], [0, -2.69, 0], [-0.23, 0, -2.53]]}, {"site": "O2", "mean": -2.48, "tensor": [[-2.59, 0.05, 0.17], [0.09, -2.3, -0.07], [0.15, -0.1, -2.56]]}], "infrared_active_frequencies_cm-1": [118, 123, 167, 173, 178, 179, 239, 254, 272, 275, 278, 294, 294, 300, 310, 338, 352, 371, 429, 441, 526, 556, 566, 576, 601], "permittivity_that_each_adds": [0.04, 0.25, 0.24, 1.82, 1.48, 1.41, 0.35, 0.4, 2.1, 1.78, 1.85, 1.22, 0.47, 0.61, 0.38, 0.97, 0.0, 0.97, 0.04, 0.0, 0.03, 0.01, 0.1, 0.08, 0.06], "other_optical_frequencies_cm-1": [88, 93, 111, 148, 150, 152, 167, 171, 182, 196, 205, 217, 274, 286, 298, 322, 337, 352, 354, 372, 400, 400, 407, 439, 454, 468, 517, 544, 580, 620, 677, 701], "highest_polar_longitudinal_frequency_cm-1": 653}, "measured": ["Measured: static permittivity 24 (orthorhombic, at 1 MHz).", "Measured: static permittivity 24 (low-frequency dielectric measurement)."], "ground_state": {"method": "r²SCAN", "program": "our DFT code", "energy_above_hull_meV_per_atom": 0, "magnetic_order_without_4f_moments": "none"}, "notes_on_the_results": {"notes": ["Of the 16.7 that the ions add to the mean permittivity, 2.10 comes from the vibration at 272 cm⁻¹ (kinetic energy 57% Ga and 43% O), 1.85 from that at 278 cm⁻¹ (60% O and 37% Ga) and 1.82 from that at 173 cm⁻¹ (44% Pr, 38% Ga and 18% O). The lowest vibration that adds 0.1 or more is at 123 cm⁻¹ (76% Pr and 21% Ga), and adds 0.25. The polar vibrations' mean frequency, weighted by what each adds and taken over inverse squares, is 231 cm⁻¹.", "The lowest optical vibration's kinetic energy is 88% Pr and 12% O, and the highest one's 100% O.", "The structure's symmetry forbids piezoelectricity.", "The remaining notes are on the crystal's structure and ground state.", "Only estimates put some other structures of this formula higher, so one may still be lower. They rest partly on a stored DFT result in VASP's r²SCAN, shifted by a fit to the scale of our DFT code's r²SCAN, and partly on structures that a learned potential relaxed, and DFT didn't."]}, "run_times": {"this_property": ["Our DFT code, r²SCAN DFPT Γ-point phonons, permittivity and Born charges with their ground state (20 atoms, 36 k-points, 144-point k-mesh for the field's response in a reduced basis): 5.3 min on 16 vCPUs (Intel Xeon)."]}}